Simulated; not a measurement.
{"formula": "SnTaS3", "space_group": "Pnma", "property": "orbital make-up of the electronic states", "method": {"name": "r²SCAN+rVV10, with Löwdin's projections of the states", "program": "our DFT code", "known_error": "In our tests on 61 crystals, our DFT code and VASP agreed within 0.05 eV on a centre and 1 point on a share nine times in ten, but another choice of orbitals often changes a share by 10 to 60% of itself, and typically moves a centre by 0.1 eV, or by 0.3 for an early metal's d and 0.7 for a metal's p."}, "notes": ["Our DFT code projects the states on free atoms' orbitals, made orthogonal by Löwdin's method, and our own script averages over energy, so counts and shares are approximate.", "A shell's centre is the mean energy of the middle 80% of its filled states, over all its element's atoms, and its marks are the means around their 10% and 90% points. Its count includes its share of the bonds, so a formally empty shell has one too.", "Energies are from the Fermi level, and states are counted down to −17 eV. A shell may have gaps between its marks, so its centre is a mean and needn't be a level. Weight in a distant band can pull a mark far out, and the centre too.", "Densities of states are of both spins, and are converged to about 5%, except beside narrow peaks and in dips. Those at the Fermi level are averaged over about 0.1 eV, so beside a steep edge they take in its tail.", "The rest of the states lies in shells that aren't named, such as most elements' outer s, or in no orbital, as between the atoms. Most metals' empty p shells aren't projected on, so their neighbours' counts and shares take in part of that weight.", "These states are calculated without spin–orbit coupling, which would split Sn 5p and Ta 5d."], "structure": {"cell": {"a": 8.723, "b": 3.505, "c": 14.112}, "sites": [["Sn", "4c", 0.0333, 0.25, 0.1677], ["Ta", "4c", 0.1373, 0.25, 0.547], ["S", "4c", 0.0329, 0.25, 0.386], ["S", "4c", 0.177, 0.25, 0.998], ["S", "4c", 0.2598, 0.25, 0.707]], "relaxed_in": "r²SCAN+rVV10", "starting_structure": "a calculated one from the Alexandria database"}, "values": {"filled_shells": {"Sn 5s": {"electrons_per_atom": 1.8, "centre_eV": -5.97, "lower_mark_eV": -10.4, "upper_mark_eV": -1.6}, "Sn 5p": {"electrons_per_atom": 1.7, "centre_eV": null, "lower_mark_eV": null, "upper_mark_eV": -1.4}, "Ta 5d": {"electrons_per_atom": 3.7, "centre_eV": null, "lower_mark_eV": null, "upper_mark_eV": -0.4}, "S 3p": {"electrons_per_atom": 4.5, "centre_eV": -3.89, "lower_mark_eV": -6.4, "upper_mark_eV": -1.9}}, "states_at_the_fermi_level_per_eV_per_atom": 0.38, "mean_states_per_eV_per_atom_in_ranges_from_the_fermi_level": {"−1.5 to 0 eV": 0.23, "−0.3 to 0 eV": 0.35, "0 to 0.3 eV": 0.41, "0 to 1.5 eV": 0.33}, "shares_at_the_fermi_level_percent": {"Ta 5d": 59, "S 3p": 23, "Sn 5p": 12, "Sn 5s": 3, "the rest": 4}, "states_at_the_fermi_level_per_eV_per_atom_of_its_element": {"Sn 5s": 0.047, "Sn 5p": 0.22, "Ta 5d": 1.1, "S 3p": 0.14}}, "ground_state": {"method": "r²SCAN+rVV10", "program": "our DFT code", "energy_above_hull_meV_per_atom": 62, "magnetic_order": "none"}, "notes_on_the_results": {"notes": ["Part of Sn 5p lies far down, among the s bands, which pull its lower mark down to −13.8 eV, and can pull its centre too, which comes out at −5.17 eV, so neither is given as a value.", "Part of Ta 5d lies far down, among the s bands, which pull its lower mark down to −10.6 eV, and can pull its centre too, which comes out at −4.05 eV, so neither is given as a value.", "Within 1.5 eV of the Fermi level the density of states, per eV and atom and averaged over about 0.1 eV, is highest (0.49) at +0.30 eV. It stays above half of that from −0.53 to +0.83 eV. Within 1.5 eV of the Fermi level it is lowest (0.076) at −0.75 eV."]}, "run_times": {"this_property": ["Our DFT code, r²SCAN+rVV10 single point with density of states (20 atoms, 120 k-points, 760-point k-mesh for the density of states): 70 s on 16 vCPUs (Intel Xeon)."]}}